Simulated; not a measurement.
{"formula": "Y2ZnS4", "space_group": "Pnma", "property": "surface energy and band edges", "of": {"face": "(1 2 1)", "termination": "S, with 2 S at 0.59 Å beneath it as cut"}, "method": {"name": "r²SCAN on a slab, with HSE06 for the band edges that are marked so", "program": "dft", "known_error": "In our tests on ten faces, ionisation energies were on average 0.4 eV off in HSE06 and 0.8 in r²SCAN, and up to 1.1 and 1.7 too low (MgO), and seven faces' affinities 0.3 and 0.4 eV off on average, and up to 0.9 and 1.2; the surface energy is untested."}, "notes": ["The band edges are the crystal's own, and leave out the face's states in the gap.", "The cut isn't flat, but goes round some atoms.", "The cut breaks 9.7 Y–S (2.72 to 2.78 Å) and 1.0 Zn–S (2.36 Å) bonds per nm², for the two new faces together.", "The slab is bare and stoichiometric. A learned potential (PET-OMat) chose its cut and starting positions, from which r²SCAN relaxed it, with its middle held. A reconstruction may have been missed.", "The remaining notes are on the crystal's structure and ground state.", "The gap in r²SCAN is typically 20 to 30% too narrow, by our tests."], "caution": "Some of these results are doubtful; see the notes after them.", "structure": {"cell": {"a": 13.518, "b": 7.892, "c": 6.306}, "sites": [["Y", "4a", 0, 0, 0], ["Y", "4c", 0.2336, 0.25, 0.4947], ["Zn", "4c", 0.4081, 0.25, 0.912], ["S", "4c", 0.0687, 0.25, 0.7414], ["S", "4c", 0.4096, 0.25, 0.2738], ["S", "8d", 0.1679, 0.5158, 0.2463]], "relaxed_in": "r²SCAN", "starting_structure": "a calculated one from the Materials Project", "slab": {"atoms": 168, "thickness_A": 19.5, "surface_cell": {"a": 14.88, "b": 14.92, "gamma": 69.0}}}, "values": {"surface_energy_J_per_m2": 0.71, "ionisation_energy_eV": 6.42, "electron_affinity_eV": 3.66, "ionisation_energy_hse06_eV": 6.81, "electron_affinity_hse06_eV": 3.43, "gap_at_face_eV": 2.56, "filled_surface_states_above_valence_top_eV": 0.21, "tensile_surface_stress_averaged_over_directions_N_per_m": 0.4, "outer_atoms_move_out_from_slab_middle_A": {"S": -0.18}}, "ground_state": {"method": "r²SCAN", "program": "dft", "energy_above_hull_meV_per_atom": 17, "magnetic_order": "none"}, "notes_on_the_results": {"notes": ["Relaxing moves S atoms by up to 1.9 Å, so the values are of a face that has rearranged, and may no longer end as it was cut.", "Another cut of this face gives 0.76 J/m².", "The remaining notes are on the crystal's structure and ground state.", "Learned potentials relaxed some other structures of this formula and put them higher, and DFT didn't calculate them, so one may still be lower."]}, "run_times": {"this_property": ["The learned potential PET-OMat, first guess at the structure, which DFT may not use (28 atoms): 9 s on 4 vCPUs (Intel Xeon).", "The learned potential PET-OMat, screening and relaxations of candidate slabs, 4 runs (at most 128 atoms): from 71 s (1 face) to 13 min (13 faces) on 16 vCPUs, summing to 17 min.", "r²SCAN relaxation in a fixed cell, 8 runs (cell with vacuum): from 25 s (28 atoms, 9 k-points, 5 steps) to 2.5 min (168 atoms, 4 k-points, 6 steps) on 16 vCPUs, summing to 9.1 min.", "r²SCAN single point, 9 runs (cell with vacuum): from 18 s (56 atoms, 12 k-points) to 2.1 min (168 atoms, 4 k-points) on 16 vCPUs, summing to 8.1 min.", "r²SCAN single point, 5 runs: from 32 s (28 atoms, 24 k-points) to 71 s (28 atoms, 12 k-points, cell with vacuum) on 4 vCPUs (Intel Xeon), summing to 3.6 min.", "r²SCAN single point (28 atoms, 32 k-points): 33 s on 4 vCPUs (Intel Xeon 6975P-C).", "r²SCAN single point with band energies, 4 runs (cell with vacuum): from 2.0 min (56 atoms, 12 k-points, bands at 16 k-points) to 9.7 min (168 atoms, 4 k-points, bands at 14 k-points) on 16 vCPUs (Intel Xeon), summing to 23 min.", "r²SCAN single point with band energies (28 atoms, 18 k-points, bands at 1 k-point): 31 s on 4 vCPUs (Intel Xeon).", "HSE06 single point (28 atoms, 18 k-points): 22 s on 32 vCPUs (AMD EPYC).", "HSE06 single point, 4 runs (cell with vacuum): from 49 s (56 atoms, 2 k-points) to 3.3 min (112 atoms, 1 k-point) on 16 vCPUs (Intel Xeon), summing to 8.5 min.", "Together these used 18 vCPU-hours.", "These runs were for 4 cuts of its faces together."]}}